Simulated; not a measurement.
{"formula": "VMnAs", "space_group": "P4/nmm", "property": "Raman spectrum", "method": {"name": "harmonic modes at Γ, from force constants by displacements in r²SCAN", "program": "The DFT code, with our own scripts for the modes and their symmetries", "known_error": "In our tests on 8 metals, half of 23 measured Raman lines were met within 2.1%, but three were 13 to 15% off."}, "notes": ["Only a few kinds of bond are examined in naming a mode's motion, so it may also stretch others.", "The lines' areas aren't calculated.", "Scattering by magnons is left out.", "The k-points can move a metal's low modes far: in our tests a denser mesh raised one by half in one metal, and made a large imaginary one real in another.", "The remaining notes are on the crystal's structure and ground state.", "r²SCAN can give a metal moments that are too large, or that the real one lacks, and can choose the wrong order.", "r²SCAN's large moments on Mn made several metals' volumes over 5% too large in our tests."], "caution": "Some of these results are doubtful; see the notes after them.", "structure": {"origin_choice": 2, "cell": {"a": 3.723, "c": 6.461}, "sites": [["V", "2a", 0.75, 0.25, 0], ["Mn", "2c", 0.25, 0.25, 0.3411], ["As", "2c", 0.25, 0.25, 0.7308]], "relaxed_in": "r²SCAN", "starting_structure": "a measured one from the Crystallography Open Database"}, "values": {"lines_allowed_by_symmetry": 6, "strongest_line_cm-1": null, "strongest_line_percent_of_area": null, "strongest_line_efficiency_1e-9_per_cm_per_sr": null, "total_efficiency_1e-9_per_cm_per_sr": null, "lines": [{"frequency_cm-1": 106, "symmetry": "Eg", "kinetic_energy_and_motion": "Mn 59%, As 39%"}, {"frequency_cm-1": 174, "symmetry": "A1g", "kinetic_energy_and_motion": "Mn 74%, As 26%"}, {"frequency_cm-1": 190, "symmetry": "Eg", "kinetic_energy_and_motion": "As 48%, Mn 40%; stretches Mn–As"}, {"frequency_cm-1": 242, "symmetry": "A1g", "kinetic_energy_and_motion": "As 74%, Mn 26%; stretches Mn–As and V–As"}, {"frequency_cm-1": 314, "symmetry": "Eg", "kinetic_energy_and_motion": "V 86%; stretches V–As"}, {"frequency_cm-1": 321, "symmetry": "B1g", "kinetic_energy_and_motion": "V 100%; stretches V–As"}], "optical_modes_by_where_symmetry_allows_them": {"Raman": "2A1g + B1g + 3Eg", "infrared": "2A2u + 2Eu"}}, "ground_state": {"method": "r²SCAN", "program": "dft", "energy_above_hull_meV_per_atom": 0, "magnetic_order": "antiferromagnetic"}, "notes_on_the_results": {"notes": ["In r²SCAN the crystal has no gap, so any laser would be in resonance.", "A separate calculation of its harmonic spectrum, by frozen waves, found no imaginary mode at its own wavevectors.", "The remaining notes are on the crystal's structure and ground state.", "Learned potentials relaxed some other structures of this formula and put them higher, and DFT didn't calculate them, so one may still be lower."]}, "run_times": {"this_property": ["r²SCAN finite-difference Γ-point phonons with their ground state (6 atoms, 968 k-points, spin-polarised): 6.8 min on 16 vCPUs (AMD EPYC)."]}}